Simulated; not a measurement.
{"formula": "Cu2MgSiSe2S2", "space_group": "Fmm2", "property": "point defect", "of": {"defect": "Mg vacancy"}, "method": {"name": "r²SCAN supercell at one k-point, searched from several starting structures in PBEsol, corrected for its size, and set against HSE06's band edges", "program": "VASP 6.6.1, with our DFT code for the band edges and the permittivity, and pydefect 0.10.1 for the correction"}, "notes": ["Charges from +2 to −2 were calculated, in a supercell of 48 atoms whose images lie 10.2 Å apart. There, at one mean-value k-point, away from Γ, VASP relaxed 13 defect structures with PBEsol, and then, with r²SCAN, the best at each charge that the defect held. A relaxation stops, often at its first step in the second functional, once it is predicted to gain under 4 meV more in the first or 8 meV in the second, and that gain is counted. One that runs out of steps may have up to 50 meV left. The size correction (after Kumagai and Oba) uses a static permittivity of 8.5 to 8.9 by axis.", "The remaining notes are on the crystal's structure and ground state.", "r²SCAN puts Cu's and Ag's filled d levels too high, so such a compound's gap is typically 0.6 to 1.1 eV too narrow, and can close."], "caution": "Some of these results are doubtful; see the notes after them.", "structure": {"cell": {"a": 7.811, "b": 7.832, "c": 10.548}, "sites": [["Cu", "8b", 0.25, 0.25, 0], ["Mg", "4a", 0, 0, 0.2234], ["Si", "4a", 0, 0, 0.7328], ["Se", "8c", 0, 0.2318, 0.864], ["S", "8d", 0.2214, 0, 0.6101]], "relaxed_in": "r²SCAN", "starting_structure": "a calculated one from the Open Quantum Materials Database"}, "values": {"stable_charges": null, "transition_levels": null, "formation_energy_with_fermi_level_at_valence_band_top_eV": null, "formation_energy_with_fermi_level_in_mid_gap_eV": null}, "ground_state": {"method": "r²SCAN", "program": "our DFT code", "energy_above_hull_meV_per_atom": 25, "magnetic_order": "none"}, "notes_on_the_results": {"notes": ["The band edges are HSE06's, by our DFT code, 2.4 eV apart. Aligned by the mean electrostatic potential, HSE06's valence-band top lies 0.67 eV below r²SCAN's, and its conduction-band bottom 0.07 eV above r²SCAN's, whose gap is 1.67 eV with the supercell's settings. Unless it is said below, a deep level stays put while those edges move, so its depth changes by that edge's shift.", "The defect's levels aren't settled, since at a charge of +1 the whole cell rearranged. Started from the same rearrangement, the perfect supercell gains nothing that matters in PBEsol, so the rearrangement is the defect's own, and reaches too far for this cell.", "The study goes on without counting those runs of the defect, so none of the numbers below is settled. That leaves no calculated state at a charge of +1, though one there may be stable. It may lie far lower, so any formation energy below may be far too high, and any charge beyond those that were calculated is a guess. As the Fermi level rises through the gap, the defect's charge goes from 0 to −1, then −2. (0/−1) isn't settled: at a charge of 0, a further hole may well be held like the one before it, but this method can't show by how much. (−1/−2) isn't settled: at a charge of −1, no state was found that holds its hole, but with a calculated band mass of 0.8 free-electron masses that would be bound too tightly for a hydrogen-like model. It isn't known whether the defect can turn positive.", "At a charge of −2, its 2 nearest S (at first 2.48 Å away) move about 0.05 Å inwards, and its 2 nearest Se (at first 2.57 Å away) move about 0.15 Å inwards.", "Formation energy, not settled: 0.35 eV with the Fermi level in mid-gap (2.37 eV or less at the valence-band top and −2.06 eV at the conduction-band bottom), under the conditions of growth that favour the defect most, with a chemical potential, counted from the element at 0 K, of −2.50 eV for Mg, in equilibrium with elemental Cu, solid Mg₂SiS₄ from the Materials Project and solid Cu₃SiS₄ from Alexandria. Under the conditions that favour it least, it costs 0.14 eV more. Where the energy is below zero, the defect would form until it had moved the Fermi level. These energies put the crystal 25 meV per atom above its competing phases of other formulas, which is within the functional's error, so it is taken as level with them, which narrows the chemical potentials' range or fixes them.", "At a charge of +1 and 0 at least one starting structure didn't settle, or rearranged the whole cell, and is left out. At a charge of 0 or above, the vacancy's holes can bond the anions around it in many ways. So further starting structures brought those anions together, or moved one towards the empty site. The most promising new structures, if any, were also relaxed in r²SCAN, and count where it finds them clearly lower. A still lower one isn't ruled out.", "These further numbers aren't settled. A state at a charge of +1 isn't counted, since the whole cell rearranged. If it is counted, then by r²SCAN's own states, at +2, +1 and −2, the uncounted state at a charge of +1 misses being stable by 0.69 eV. With a calculated band mass of 0.8 free-electron masses, a hydrogen-like model would bind the hole at a charge of −1 by roughly 0.56 eV, though it doesn't hold for so tight an orbit."], "on_the_method": {"known_error": "This sort of defect wasn't checked systematically, but donors' levels deeper than 0.1 eV were 0.4 eV from measured ones on average, and anion vacancies' 0.6 eV; formation energies were 0.5 eV off for Schottky and Frenkel pairs, nearly all in halides, and a like calculation of neutral oxygen vacancies was 0.8 eV off."}}, "run_times": {"this_property": ["Our DFT code, r²SCAN single point (8 atoms, 4×4×4 k-mesh): 8 s on 4 vCPUs (AMD EPYC).", "Our DFT code, HSE06 single point with band energies (8 atoms, 4×4×4 k-mesh, bands at 3 k-points): 46 s on 16 vCPUs (AMD EPYC).", "Our DFT code, r²SCAN single point with band energies (8 atoms, 128 k-points, bands at 4 k-points): 9 s on 4 vCPUs (AMD EPYC).", "Our DFT code, r²SCAN DFPT Γ-point phonons, permittivity and Born charges with their ground state (8 atoms, 96 k-points, further k-points of its own for the field's response): 42 s on 16 vCPUs (AMD EPYC).", "pydefect, finite-size charge corrections, 9 runs: 3 s each on 4 vCPUs (AMD EPYC), summing to 27 s.", "Its runs, timed or not, include those on the perfect crystal, and any on an element, but not those behind its hull of competing phases."]}}